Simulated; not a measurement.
{"formula": "Rb2TlMg2Br7", "space_group": "I4/mmm", "property": "spin–orbit splittings at the band edges", "method": {"name": "r²SCAN with spin–orbit coupling", "program": "dft", "known_error": "In our tests on 11 semiconductors with no atom heavier than tellurium, r²SCAN's split-off energies were typically 5% under the measured ones (in Carrier and Wei, arXiv:cond-mat/0403409), while its gaps are usually too narrow, and its spin splittings have had only one test against measurement (Sakano et al., arXiv:1205.3005)."}, "notes": ["The bands, and so the gap, were made self-consistent with spin–orbit coupling, with no atom moved.", "The crystal has an inversion, which with time reversal keeps every level twofold, so no band's spins are split.", "Coordinates of k are in the reciprocal axes of the conventional cell.", "The remaining notes are on the crystal's structure and ground state.", "Without spin–orbit coupling, the gap in r²SCAN+rVV10 of a halide of Tl or Pb is typically about 10% too narrow.", "With spin–orbit coupling a gap in r²SCAN+rVV10 is usually too narrow, so it needn't be nearer the real one than the gap without."], "values": {"r²SCAN_gap_without_the_coupling_eV": 4.16, "r²SCAN_gap_with_the_coupling_eV": 3.99, "valence_top_at": "zone-boundary point k = (0.5, 0.5, 0)", "conduction_bottom_at": "zone-boundary point k = (0.5, 0, 0.5)", "valence_spin_splitting_meV": 0, "valence_spin_splitting_coefficient_α_eV_Å": 0, "conduction_spin_splitting_meV": 0, "conduction_spin_splitting_coefficient_α_eV_Å": 0}, "structure": {"cell": {"a": 5.26, "c": 27.212}, "sites": [["Rb", "4e", 0, 0, 0.1806], ["Tl", "2a", 0, 0, 0], ["Mg", "4e", 0, 0, 0.4012], ["Br", "2b", 0, 0, 0.5], ["Br", "4e", 0, 0, 0.305], ["Br", "8g", 0, 0.5, 0.0935]], "relaxed_in": "r²SCAN+rVV10", "starting_structure": "a calculated one from the Alexandria database"}, "ground_state": {"method": "r²SCAN+rVV10", "program": "dft", "energy_above_hull_meV_per_atom": 27, "magnetic_order": "none"}, "notes_on_the_results": {"notes": ["Without the coupling, neither edge is a threefold level that lies clear of the other bands, so no split-off energy is given."]}, "run_times": {"this_property": ["r²SCAN single point, 2 runs (12 atoms): 10 s (25 k-points) and 15 s (100 k-points) on 4 vCPUs (Intel Xeon).", "r²SCAN single point with band energies, 2 runs (12 atoms, 25 k-points): 16 s (bands at 30 k-points) and 16 s (bands at 21 k-points) on 4 vCPUs (Intel Xeon).", "r²SCAN+SOC single point with band energies (12 atoms, 25 k-points, with a search for the band edges over many further k-points): 19 s on 16 vCPUs (Intel Xeon).", "Together these used 8.9 vCPU-minutes."]}}